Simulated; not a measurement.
{"material": "amorphous Si₇₂Ge₂₀Ti₈ oxide", "family": "silicate glasses and oxynitrides", "design": {"base": "Si", "second": "Ge", "second_percent": 20, "third": "Ti", "third_percent": 8, "fourth": null, "fourth_percent": 0, "nitrogen": 0}, "nominal_atomic_percent": {"Ge": 6.67, "O": 66.67, "Si": 24.0, "Ti": 2.67}, "method": "One cell of this glass, which learned potentials quenched from the melt and DFT then relaxed. One cell's values scatter about the glass's. Springs kept the hot anions from pairing. So fast a quench leaves more disorder than a real glass has, and the composition may really crystallise or unmix. VASP then calculated the cells in r²SCAN+rVV10 at one k-point, without spin. A cell counts as relaxed if no force is over 0.15 eV/Å. A learned potential proposes how the ions follow a strain or a field, and directions in which it slides are pinned. That can leave one cell's modulus a fifth too high. The moduli are Voigt's averages, an upper bound. Neighbours are counted within 1.32 times the cation's usual distance to its three nearest anions, and their means are over the cations. The mean bond length averages each kind of bond's median. The formation energy is from the elements' crystals and molecules, whose runs had their own cutoff and k-meshes, with no correction. The electrons' responses are plain r²SCAN's. The spectrum is of independent electrons on a finer mesh, with the empty bands raised by HSE06's shift. Tauc's line is fitted where α is 30,000 to 100,000 per cm, and no gap is given where it ends well below the cells' lowest transitions. The index is at 633 nm, from ε∞ in a finite field, with that spectrum's dispersion.", "check_against_measurements": {"summary": "Against measurements on dense films and bulk glasses of oxides and oxynitrides, this method's mean error, and its root-mean-square error in a change, were: density 1% low and 5% (45 cases); Young's modulus 18% low and 21% (29 cases); index 1% high and 3% (34 cases); dielectric constant κ 3% low and 37% (76 cases); Tauc gap 13% low and 23% (31 cases, and 1 with no value). Over amorphous materials of all sorts, they were 1% high and 2% for 50 bond lengths, and 1% high and 13% for 53 coordination numbers. No formation energy or thermal conductivity was compared.", "properties": {"density": {"bar": "met", "least_change_taken_as_resolved": "12%"}, "Young's modulus": {"bar": "missed, with an error in a change of 21% (23% among films), against a bar of 11% and 64% for predicting no change", "least_change_taken_as_resolved": "26%"}, "refractive index": {"bar": "missed, with an error in a change of 4.1% among films, against a bar of 3.5% and 19% for predicting no change", "least_change_taken_as_resolved": "7%"}, "dielectric constant κ": {"bar": "missed, with an error in a change of 37% (45% among films), against a bar of 15% and 90% for predicting no change", "least_change_taken_as_resolved": "57%"}, "Tauc gap": {"bar": "missed, with an error in a change of 23%, against a bar of 9% and 39% for predicting no change", "least_change_taken_as_resolved": "26%"}, "mean bond length": {"bar": "missed, with an error in a change of 2.7% among films, against a bar of 2% and 22% for predicting no change", "least_change_taken_as_resolved": "4%"}, "mean coordination number": {"bar": "missed, with an error in a change of 13% (15% among films), against a bar of 10% and 69% for predicting no change", "least_change_taken_as_resolved": "17%"}}}, "atoms_in_the_cell": {"Ge": 6, "O": 66, "Si": 24, "Ti": 3}, "density_g_per_cm3": 2.509, "youngs_modulus_gpa": 61.265, "mean_coordination": 4.0, "mean_bond_length_angstrom": 1.66, "formation_energy_ev_per_atom": -2.786, "static_dielectric_constant": 4.289, "refractive_index": 1.527, "tauc_gap_ev": 5.9, "bulk_modulus_gpa": 29.856, "shear_modulus_gpa": 26.453, "electronic_dielectric_constant": 2.298, "hse06_gap_between_levels_at_gamma_ev": 5.945, "failures": [], "structure_from_the_learned_potential": {"cubic_cell_side_angstrom": 11.505, "positions_angstrom": {"Ge": [[8.19, 1.413, 10.381], [5.937, 1.2, 8.018], [2.067, 3.699, 2.971], [10.647, 0.532, 6.136], [6.205, 7.774, 8.355], [9.473, 4.21, 10.841]], "O": [[2.43, 6.298, 6.783], [9.304, 5.489, 9.708], [7.677, 9.17, 4.659], [11.255, 6.737, 6.989], [2.209, 7.517, 2.862], [1.896, 11.487, 3.149], [1.178, 6.694, 0.411], [5.728, 5.09, 4.769], [0.771, 4.425, 6.411], [1.665, 9.213, 0.961], [8.238, 4.181, 0.599], [3.835, 7.583, 5.105], [0.309, 9.137, 7.775], [8.727, 8.102, 2.458], [11.155, 7.835, 2.02], [6.458, 2.87, 2.272], [7.046, 8.825, 7.247], [5.133, 8.581, 9.46], [8.19, 2.853, 5.254], [6.673, 9.66, 2.254], [6.876, 0.91, 4.107], [11.064, 4.419, 0.008], [3.272, 8.53, 7.65], [3.831, 4.068, 6.164], [2.499, 0.039, 0.202], [7.929, 1.559, 0.604], [7.654, 6.765, 5.717], [2.854, 2.093, 7.535], [1.093, 5.46, 8.84], [2.696, 9.381, 10.057], [9.826, 7.94, 8.949], [10.408, 4.146, 4.579], [3.495, 4.35, 8.79], [4.558, 0.133, 7.773], [4.1, 9.392, 3.307], [9.165, 2.784, 9.867], [8.116, 5.075, 3.773], [1.945, 9.353, 4.727], [0.242, 11.175, 5.142], [0.257, 10.583, 10.022], [1.213, 2.918, 4.28], [3.411, 4.606, 3.597], [9.129, 0.346, 5.333], [2.172, 4.587, 11.03], [1.891, 11.235, 8.056], [5.388, 2.844, 7.892], [6.684, 1.044, 9.585], [2.426, 2.453, 1.815], [9.228, 0.046, 10.28], [11.442, 0.829, 0.923], [9.978, 9.797, 0.822], [9.535, 8.584, 6.421], [7.117, 0.923, 6.794], [9.021, 2.847, 2.729], [4.872, 2.561, 4.3], [7.357, 7.123, 9.49], [4.291, 9.749, 0.576], [3.194, 6.788, 9.73], [2.843, 0.172, 5.668], [9.262, 7.425, 11.476], [6.519, 7.188, 3.393], [1.064, 4.781, 2.075], [5.126, 6.766, 7.329], [11.07, 2.2, 6.236], [10.733, 11.491, 7.778], [4.967, 0.632, 2.394]], "Si": [[2.515, 5.315, 9.62], [7.911, 2.883, 1.539], [3.875, 3.35, 7.6], [8.935, 3.73, 4.097], [8.919, 7.04, 9.93], [0.953, 5.081, 0.489], [2.777, 9.963, 0.043], [7.805, 1.271, 5.381], [10.602, 8.102, 7.537], [3.549, 8.304, 9.242], [0.115, 3.423, 5.364], [1.205, 7.796, 1.601], [0.992, 5.757, 7.25], [3.01, 8.406, 3.975], [7.99, 8.342, 6.013], [5.777, 1.74, 3.238], [9.779, 8.269, 1.275], [0.45, 10.616, 8.419], [7.381, 8.557, 3.181], [4.484, 4.086, 4.699], [1.76, 10.962, 4.678], [6.982, 6.022, 4.423], [3.692, 7.283, 6.686], [3.043, 0.506, 7.249]], "Ti": [[1.648, 0.846, 1.575], [10.626, 11.117, 11.316], [5.022, 10.327, 2.111]]}}, "structure_relaxed_by_dft": {"cubic_cell_side_angstrom": 11.52, "positions_angstrom": {"Ge": [[8.202, 1.403, 10.401], [5.935, 1.2, 8.026], [2.07, 3.7, 2.974], [10.663, 0.531, 6.146], [6.213, 7.793, 8.365], [9.484, 4.212, 10.863]], "O": [[2.432, 6.313, 6.797], [9.301, 5.486, 9.724], [7.685, 9.191, 4.663], [11.273, 6.756, 6.992], [2.227, 7.531, 2.855], [1.896, 11.49, 3.147], [1.186, 6.707, 0.411], [5.736, 5.102, 4.764], [0.775, 4.438, 6.413], [1.657, 9.233, 0.962], [8.248, 4.177, 0.609], [3.837, 7.583, 5.109], [0.306, 9.154, 7.792], [8.739, 8.12, 2.458], [11.173, 7.834, 2.024], [6.463, 2.865, 2.278], [7.046, 8.854, 7.253], [5.139, 8.602, 9.47], [8.194, 2.857, 5.262], [6.684, 9.679, 2.253], [6.884, 0.909, 4.112], [11.078, 4.432, 0.013], [3.278, 8.549, 7.655], [3.839, 4.093, 6.171], [2.509, 0.042, 0.206], [7.948, 1.551, 0.614], [7.654, 6.788, 5.728], [2.863, 2.097, 7.523], [1.091, 5.468, 8.847], [2.702, 9.395, 10.074], [9.852, 7.935, 8.964], [10.426, 4.134, 4.589], [3.492, 4.358, 8.792], [4.557, 0.127, 7.778], [4.115, 9.412, 3.325], [9.189, 2.775, 9.895], [8.132, 5.086, 3.791], [1.944, 9.358, 4.727], [0.24, 11.183, 5.151], [0.269, 10.607, 10.041], [1.22, 2.92, 4.287], [3.417, 4.607, 3.597], [9.143, 0.355, 5.341], [2.177, 4.599, 11.042], [1.888, 11.257, 8.062], [5.39, 2.846, 7.89], [6.691, 1.052, 9.597], [2.423, 2.453, 1.815], [9.243, 0.036, 10.297], [11.455, 0.831, 0.93], [10.009, 9.795, 0.811], [9.541, 8.602, 6.438], [7.12, 0.93, 6.801], [9.028, 2.845, 2.742], [4.88, 2.567, 4.317], [7.374, 7.14, 9.489], [4.29, 9.739, 0.594], [3.195, 6.802, 9.734], [2.841, 0.166, 5.669], [9.278, 7.422, 11.493], [6.535, 7.203, 3.397], [1.074, 4.789, 2.076], [5.134, 6.78, 7.338], [11.11, 2.194, 6.252], [10.744, 11.508, 7.792], [4.952, 0.635, 2.408]], "Si": [[2.516, 5.326, 9.627], [7.919, 2.879, 1.549], [3.878, 3.36, 7.601], [8.947, 3.734, 4.109], [8.934, 7.043, 9.943], [0.958, 5.093, 0.488], [2.781, 9.976, 0.05], [7.812, 1.273, 5.388], [10.616, 8.117, 7.548], [3.552, 8.32, 9.252], [0.124, 3.424, 5.377], [1.21, 7.809, 1.603], [0.991, 5.77, 7.256], [3.02, 8.415, 3.979], [7.996, 8.367, 6.022], [5.777, 1.739, 3.25], [9.797, 8.269, 1.276], [0.449, 10.635, 8.434], [7.394, 8.575, 3.183], [4.492, 4.097, 4.706], [1.757, 10.968, 4.679], [6.992, 6.035, 4.431], [3.698, 7.294, 6.694], [3.043, 0.505, 7.251]], "Ti": [[1.643, 0.844, 1.575], [10.647, 11.131, 11.335], [5.029, 10.343, 2.12]]}}, "run_times": ["melt and quench on the learned potential PET-MAD-S 1.6 (with VASP's single points, to correct its pressure), 6 runs (99 to 102 atoms): 6,720 to 11,714 s each on 4 vCPUs (AMD EPYC).", "r²SCAN+rVV10 relaxation in VASP, 6 runs (99 to 102 atoms): 489 to 1,484 s each on 16 vCPUs (AMD EPYC, Intel Xeon).", "r²SCAN response to a field in VASP, 4 runs (99 to 102 atoms): 1,122 to 2,566 s each on 16 vCPUs (AMD EPYC, Intel Xeon).", "r²SCAN+rVV10 force constants in VASP, 4 runs (99 to 102 atoms): 1,642 to 1,954 s each on 16 vCPUs (AMD EPYC).", "r²SCAN+rVV10 elastic constants in VASP, 6 runs (99 to 102 atoms): 1,732 to 3,166 s each on 16 vCPUs (AMD EPYC, Intel Xeon).", "HSE06 levels in VASP, 4 runs (99 to 102 atoms): 143 to 219 s each on 16 vCPUs (AMD EPYC, Intel Xeon).", "r²SCAN optical spectrum in VASP, 4 runs (99 to 102 atoms): 620 to 1,617 s each on 16 vCPUs (AMD EPYC, Intel Xeon)."]}